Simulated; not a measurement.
{"formula": "NaNd3GeS7", "space_group": "P6_3", "property": "electric field gradients and quadrupole couplings", "method": {"name": "r²SCAN", "program": "our DFT code", "known_error": "In our tests on 74 crystals, 83 quadrupole couplings of various elements lay typically 10% from the measured ones, and within 25% four times in five, though small ones can be far off."}, "notes": ["The gradients are for atoms at rest. Vzz is the tensor's principal value of largest size. A coupling is the size of eQVzz/h, for the isotope's tabulated quadrupole moment Q (Stone, IAEA, INDC(NDS)-0833, 2021). A site's number counts its element's sites in the structure's order.", "Any hyperfine field from the 4f moments of Nd is left out.", "The remaining notes are on the crystal's structure and ground state.", "Nd is calculated as trivalent, with its 4f electrons held in the core, so their moment and levels are left out. Its PAW file is pslibrary's, regenerated with an added f projector that was set by agreement with VASP.", "The gap in r²SCAN is usually too narrow, but the 4f levels that are left out, above all Pr's and Tb's, can really lie inside a wide gap, and make the real one narrower still."], "caution": "Some of these results are doubtful; see the notes after them.", "structure": {"cell": {"a": 10.282, "c": 5.846}, "sites": [["Na", "2a", 0, 0, 0], ["Nd", "6c", 0.127, 0.3603, 0.2702], ["Ge", "2b", "1/3", "2/3", 0.8542], ["S", "2b", "1/3", "2/3", 0.4806], ["S", "6c", 0.0915, 0.2576, 0.7482], ["S", "6c", 0.1075, 0.5874, 0.0082]], "relaxed_in": "r²SCAN", "starting_structure": "a calculated one from the Materials Project"}, "values": {"sites": {"Na": {"Vzz_1e21_V_per_m2": 0.41, "asymmetry": 0.0, "Vzz_axis": "along c (towards a neighbouring Na)", "isotope": "23Na", "quadrupole_coupling_size_MHz": 1.02, "highest_NQR_line_MHz": 0.511}, "Nd": {"Vzz_1e21_V_per_m2": null}, "Ge": {"Vzz_1e21_V_per_m2": -2.51, "asymmetry": 0.0, "isotope": "73Ge", "quadrupole_coupling_size_MHz": 11.9, "highest_NQR_line_MHz": 1.98}, "S1": {"Vzz_1e21_V_per_m2": 13.5, "asymmetry": 0.0, "isotope": "33S", "quadrupole_coupling_size_MHz": 22.6, "highest_NQR_line_MHz": 11.3}, "S2": {"Vzz_1e21_V_per_m2": -2.77, "asymmetry": 0.72, "isotope": "33S", "quadrupole_coupling_size_MHz": 4.65, "highest_NQR_line_MHz": 2.52}, "S3": {"Vzz_1e21_V_per_m2": 13.5, "asymmetry": 0.07, "isotope": "33S", "quadrupole_coupling_size_MHz": 22.6, "highest_NQR_line_MHz": 11.3}}}, "ground_state": {"method": "r²SCAN", "program": "our DFT code", "energy_above_hull_meV_per_atom": 3, "magnetic_order_without_4f_moments": "none"}, "notes_on_the_results": {"notes": ["In 10²¹ V/m², Vzz comes out as −8.21 (asymmetry 0.90) at Nd. That isn't given as a value, since the 4f electrons are frozen as a round shell, which leaves out their own gradient.", "Where the asymmetry is near 1, Vzz's sign and axis say little."]}, "run_times": {"this_property": ["Our DFT code, r²SCAN single point with electric field gradients (24 atoms, 112 k-points): 16 s on 16 vCPUs (AMD EPYC)."]}}